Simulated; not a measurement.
{"formula": "V2NiIr9", "space_group": "P4/mmm", "property": "altermagnetism and spin splitting", "method": {"name": "r²SCAN", "program": "dft", "known_error": "Its classing of a given order agreed with a second analysis for all 137 antiferromagnets in our tests, so it is as sure as the calculated order and structure."}, "notes": ["In the calculated order, spins are opposed in half of the Ni–Ni pairs at 3.80 Å and in all at 5.37 Å. The real crystal's pattern can be another.", "The values leave out spin–orbit coupling."], "caution": "The crystal's structure or ground state is in some doubt; see the notes after the results.", "values": {"is_altermagnet": false, "largest_spin_moment_within_a_sphere_μB": 0.51}, "structure": {"cell": {"a": 3.8, "c": 11.386}, "sites": [["V", "2g", 0, 0, 0.3274], ["Ni", "1a", 0, 0, 0], ["Ir", "1c", 0.5, 0.5, 0], ["Ir", "2e", 0, 0.5, 0.5], ["Ir", "2h", 0.5, 0.5, 0.3339], ["Ir", "4i", 0, 0.5, 0.1687]], "relaxed_in": "r²SCAN", "starting_structure": "a calculated one from the Alexandria database"}, "ground_state": {"method": "r²SCAN", "program": "dft", "energy_above_hull_meV_per_atom": 29, "magnetic_order": "antiferromagnetic", "kind_of_order_is_decided_in_this_method": false}, "notes_on_the_results": {"notes": ["It isn't an altermagnet, since a translation takes one spin's atoms to the other's, which makes the two spins' bands the same at every k-point. None of the orders that were searched is one.", "The remaining notes are on the crystal's structure and ground state.", "The magnetic order is undecided, since the lowest states are too close to rank with confidence. DFT often gives a metal weak moments that the real one lacks, so this one's may not be real."]}}